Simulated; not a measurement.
{"formula": "NdSe2", "space_group": "P4/nmm", "property": "plasma frequency and Fermi velocity", "method": {"name": "r²SCAN", "program": "Our DFT code and BoltzTraP2 26.3.1", "known_error": "In our tests on 28 metals, its plasma frequencies missed the measured ones by 13% in the median and were mostly too high, most of all in the magnets Fe and FeSn, at 1.7 and 2.6 times the measured."}, "notes": ["BoltzTraP2 interpolated the bands from 6072 irreducible k-points. The sums over the Fermi surface are at 300 K, without spin–orbit coupling. The plasma frequency is Drude's, unscreened. All electrons are taken to have one mean free path λ, which isn't calculated. Correlations that make electrons heavier are left out.", "The remaining notes are on the crystal's structure and ground state.", "A real form can lie above another if it is made at high pressure or temperature. DFT can also misrank two forms, as r²SCAN puts rutile above anatase, and hcp Co above bcc.", "Nd is calculated as trivalent, with its 4f electrons held in the core, so their moment and levels are left out. Its PAW file is pslibrary's, regenerated with an added f projector that was set by agreement with VASP."], "caution": "The crystal's structure or ground state is in some doubt; see the notes after the results.", "values": {"plasma_frequency_eV": 5.14, "rms_fermi_velocity_1e5_m_per_s": 13.1, "resistivity_times_mean_free_path_1e-16_ohm_m2": 24.5, "lowest_plasma_frequency_eV": 0.29, "highest_plasma_frequency_eV": 6.29, "resistivity_times_mean_free_path_along_best_axis_1e-16_ohm_m2": 16.4, "resistivity_times_mean_free_path_along_worst_axis_1e-16_ohm_m2": null}, "structure": {"origin_choice": 2, "cell": {"a": 4.164, "c": 8.564}, "sites": [["Nd", "2c", 0.25, 0.25, 0.2735], ["Se", "2a", 0.75, 0.25, 0], ["Se", "2c", 0.25, 0.25, 0.6321]], "relaxed_in": "r²SCAN", "starting_structure": "a calculated one from the Materials Project"}, "ground_state": {"method": "r²SCAN", "program": "our DFT code", "energy_above_hull_meV_per_atom": 30, "magnetic_order_without_4f_moments": "none"}, "notes_on_the_results": {"notes": ["The plasma frequency is 6.29 eV in the ab plane and 0.29 along c, with a root mean square of 5.14. On their own k-mesh, these sums have 0.15 states per eV and atom at the Fermi level.", "The resistivity times λ is 16.4 × 10⁻¹⁶ Ω m² in the ab plane and 5900 along c, with a harmonic mean of 24.5. A product of over 999 isn't given as a value, since it is only rough, and the k-mesh's noise can make it far too low.", "The remaining notes are on the crystal's structure and ground state.", "Another structure of this formula, one from the Materials Project in space group P2_1/c, lies 29 meV per atom below the crystal."]}, "run_times": {"this_property": ["Our DFT code, r²SCAN single point with band energies, 2 runs (6 atoms, 294 k-points): 10 s (bands at 60 k-points) and 12 s (bands at 140 k-points) on 4 vCPUs (AMD EPYC).", "Our DFT code, r²SCAN single point with band energies, 11 runs (6 atoms, 294 k-points): from 8 s (bands at 354 k-points) to 23 s (bands at 2,024 k-points) on 16 vCPUs (AMD EPYC), summing to 2.6 min.", "BoltzTraP2, band interpolation and Boltzmann transport, 5 runs (6 atoms, 2 bands): from 5 s (140 irreducible k-points) to 31 s (2,176 irreducible k-points) on 4 vCPUs (Intel Xeon), summing to 57 s.", "BoltzTraP2, band interpolation and Boltzmann transport (6 atoms, 2 bands, 6,072 irreducible k-points): 2.6 min on 32 vCPUs (Intel Xeon).", "Together these used 2.2 vCPU-hours."]}}